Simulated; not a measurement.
{"formula": "Cd(BH4)2", "space_group": "P4_2nm", "property": "phonon spectrum", "method": {"name": "harmonic phonons by finite displacements in r²SCAN", "program": "Our DFT code for the forces and phonopy 4.13 for the interpolation, with our own scripts for the force constants and sums", "known_error": "In our tests of r²SCAN, 11 of 136 crystals with a measured structure had an imaginary mode, and in 7 crystals whose lowest mode was at 20i to 73i cm⁻¹, VASP's lay within 9 cm⁻¹ of it."}, "notes": ["The force constants are from frozen waves at 6 distinct wavevectors, on a superlattice that is at least 11 Å across.", "The LO–TO splitting is from Born charges and ε∞ found by perturbation theory in our DFT code with r²SCAN.", "The zone's boundary is listed only where a wave doubles the cell.", "The dispersion's lines are in the reciprocal axes of the conventional cell, and run from Γ up to the wave that doubles the primitive cell. A point with * is interpolated, which is least sure for the lowest branches, and can make a real mode imaginary. At ζ = 0 the longitudinal modes have their shift for that direction.", "A negative frequency is an imaginary one.", "The remaining notes are on the crystal's structure and ground state.", "The gap in r²SCAN is typically 20 to 30% too narrow, by our tests."], "caution": "Some of these results are doubtful; see the notes after them.", "values": {"has_imaginary_modes": true, "most_imaginary_frequency_cm-1": -163, "most_imaginary_at": "Γ", "highest_frequency_cm-1": 2557, "optical_frequencies_at_gamma_cm-1": [-163, -92, -60, -60, 76, 76, 84, 99, 126, 126, 134, 139, 139, 207, 226, 260, 289, 289, 350, 393, 401, 401, 443, 447, 447, 520, 525, 1022, 1022, 1029, 1033, 1057, 1060, 1067, 1067, 1162, 1169, 1169, 1179, 1184, 1184, 1209, 1220, 1332, 1332, 1341, 1351, 2258, 2258, 2323, 2323, 2326, 2330, 2351, 2365, 2367, 2377, 2378, 2378, 2538, 2544, 2544, 2557], "frequencies_at_zone_boundary_cm-1": {"A": [-157, -113, 24, 24, 33, 39, 39, 73, 73, 95, 101, 101, 121, 141, 170, 190, 192, 192, 287, 315, 318, 318, 362, 383, 390, 390, 473, 473, 513, 536, 1023, 1023, 1027, 1029, 1053, 1061, 1066, 1066, 1162, 1172, 1174, 1174, 1190, 1190, 1194, 1227, 1336, 1340, 1340, 1347, 2259, 2259, 2323, 2325, 2325, 2332, 2350, 2365, 2366, 2370, 2384, 2384, 2545, 2545, 2546, 2549], "M": [-131, -131, -46, -46, 47, 47, 78, 78, 107, 107, 140, 140, 146, 146, 174, 174, 192, 192, 338, 338, 347, 347, 351, 351, 405, 405, 444, 444, 521, 521, 1024, 1024, 1029, 1029, 1057, 1057, 1067, 1067, 1167, 1167, 1173, 1173, 1189, 1189, 1213, 1213, 1340, 1340, 1340, 1340, 2259, 2259, 2326, 2326, 2330, 2330, 2362, 2362, 2368, 2368, 2386, 2386, 2545, 2545, 2547, 2547], "Z": [-123, -123, -52, -52, 48, 48, 81, 81, 83, 83, 135, 135, 153, 153, 182, 182, 188, 188, 333, 333, 347, 347, 393, 393, 401, 401, 416, 416, 527, 527, 1022, 1022, 1031, 1031, 1058, 1058, 1066, 1066, 1170, 1170, 1170, 1170, 1183, 1183, 1220, 1220, 1332, 1332, 1346, 1346, 2258, 2258, 2324, 2324, 2332, 2332, 2360, 2360, 2372, 2372, 2378, 2378, 2544, 2544, 2553, 2553], "X": [-114, -114, -60, -60, 44, 44, 77, 77, 92, 92, 121, 121, 140, 140, 177, 177, 199, 199, 285, 285, 358, 358, 383, 383, 429, 429, 472, 472, 490, 490, 1024, 1024, 1030, 1030, 1060, 1060, 1065, 1065, 1166, 1166, 1174, 1174, 1194, 1194, 1211, 1211, 1336, 1336, 1343, 1343, 2270, 2270, 2325, 2325, 2331, 2331, 2359, 2359, 2370, 2370, 2384, 2384, 2541, 2541, 2550, 2550], "R": [-107, -107, -67, -67, 34, 34, 66, 66, 102, 102, 127, 127, 134, 134, 188, 188, 193, 193, 298, 298, 350, 350, 386, 386, 415, 415, 476, 476, 490, 490, 1023, 1023, 1029, 1029, 1059, 1059, 1065, 1065, 1168, 1168, 1173, 1173, 1191, 1191, 1213, 1213, 1337, 1337, 1342, 1342, 2266, 2266, 2323, 2323, 2331, 2331, 2357, 2357, 2370, 2370, 2381, 2381, 2546, 2546, 2548, 2548]}, "dispersion_cm-1": {"(ζ, 0, 0)": {"ζ = 0": [-163, -92, -60, -48, 0, 0, 0, 76, 84, 92, 99, 126, 134, 137, 139, 157, 207, 226, 260, 289, 307, 350, 393, 401, 413, 443, 447, 462, 520, 525, 1022, 1022, 1029, 1033, 1057, 1060, 1067, 1067, 1162, 1169, 1169, 1179, 1184, 1198, 1209, 1220, 1333, 1333, 1341, 1351, 2258, 2280, 2323, 2326, 2330, 2332, 2351, 2365, 2367, 2377, 2378, 2384, 2538, 2544, 2544, 2557], "ζ = 1/4*": [-149, -86, -64, -54, 30, 38, 54, 78, 88, 97, 102, 127, 132, 141, 151, 173, 199, 219, 271, 289, 323, 355, 384, 412, 420, 434, 446, 467, 510, 512, 1023, 1023, 1029, 1032, 1058, 1060, 1066, 1066, 1163, 1168, 1171, 1177, 1187, 1199, 1207, 1218, 1334, 1335, 1340, 1348, 2262, 2277, 2323, 2326, 2330, 2332, 2354, 2364, 2368, 2373, 2382, 2384, 2538, 2543, 2546, 2555], "ζ = 1/2": [-114, -114, -60, -60, 44, 44, 77, 77, 92, 92, 121, 121, 140, 140, 177, 177, 199, 199, 285, 285, 358, 358, 383, 383, 429, 429, 472, 472, 490, 490, 1024, 1024, 1030, 1030, 1060, 1060, 1065, 1065, 1166, 1166, 1174, 1174, 1194, 1194, 1211, 1211, 1336, 1336, 1343, 1343, 2270, 2270, 2325, 2325, 2331, 2331, 2359, 2359, 2370, 2370, 2384, 2384, 2541, 2541, 2550, 2550]}, "(ζ, ζ, 0)": {"ζ = 0": [-163, -92, -60, -48, 0, 0, 0, 76, 84, 92, 99, 126, 134, 137, 139, 157, 207, 226, 260, 289, 307, 350, 393, 401, 413, 443, 447, 462, 520, 525, 1022, 1022, 1029, 1033, 1057, 1060, 1067, 1067, 1162, 1169, 1169, 1179, 1184, 1198, 1209, 1220, 1333, 1333, 1341, 1351, 2258, 2280, 2323, 2326, 2330, 2332, 2351, 2365, 2367, 2377, 2378, 2384, 2538, 2544, 2544, 2557], "ζ = 1/4*": [-143, -96, -70, -42, 33, 55, 67, 82, 86, 100, 112, 134, 134, 149, 160, 177, 192, 210, 285, 298, 329, 352, 380, 397, 419, 430, 442, 475, 491, 523, 1023, 1024, 1029, 1031, 1057, 1060, 1065, 1067, 1164, 1168, 1171, 1176, 1187, 1197, 1208, 1217, 1335, 1336, 1340, 1347, 2259, 2273, 2325, 2325, 2329, 2332, 2356, 2363, 2368, 2371, 2383, 2385, 2540, 2544, 2545, 2553], "ζ = 1/2": [-131, -131, -46, -46, 47, 47, 78, 78, 107, 107, 140, 140, 146, 146, 174, 174, 192, 192, 338, 338, 347, 347, 351, 351, 405, 405, 444, 444, 521, 521, 1024, 1024, 1029, 1029, 1057, 1057, 1067, 1067, 1167, 1167, 1173, 1173, 1189, 1189, 1213, 1213, 1340, 1340, 1340, 1340, 2259, 2259, 2326, 2326, 2330, 2330, 2362, 2362, 2368, 2368, 2386, 2386, 2545, 2545, 2547, 2547]}, "(0, 0, ζ)": {"ζ = 0": [-163, -92, -60, -60, 0, 0, 0, 76, 76, 84, 99, 126, 126, 139, 139, 156, 207, 226, 289, 289, 294, 350, 393, 401, 401, 443, 447, 447, 520, 536, 1022, 1022, 1030, 1033, 1057, 1060, 1067, 1067, 1162, 1169, 1169, 1179, 1184, 1184, 1219, 1220, 1332, 1332, 1341, 1351, 2258, 2258, 2323, 2323, 2330, 2336, 2355, 2365, 2367, 2377, 2378, 2378, 2544, 2544, 2549, 2557], "ζ = 1/4*": [-153, -92, -53, -53, 42, 42, 48, 78, 78, 96, 119, 131, 131, 146, 146, 169, 202, 216, 308, 308, 310, 361, 380, 401, 401, 428, 435, 435, 522, 533, 1022, 1022, 1030, 1032, 1057, 1059, 1067, 1067, 1164, 1170, 1170, 1176, 1184, 1184, 1220, 1220, 1332, 1332, 1343, 1350, 2258, 2258, 2323, 2323, 2330, 2334, 2357, 2364, 2369, 2376, 2378, 2378, 2544, 2544, 2550, 2556], "ζ = 1/2": [-123, -123, -52, -52, 48, 48, 81, 81, 83, 83, 135, 135, 153, 153, 182, 182, 188, 188, 333, 333, 347, 347, 393, 393, 401, 401, 416, 416, 527, 527, 1022, 1022, 1031, 1031, 1058, 1058, 1066, 1066, 1170, 1170, 1170, 1170, 1183, 1183, 1220, 1220, 1332, 1332, 1346, 1346, 2258, 2258, 2324, 2324, 2332, 2332, 2360, 2360, 2372, 2372, 2378, 2378, 2544, 2544, 2553, 2553]}}, "density_of_states": {"bin_width_cm-1": 200, "percent_of_modes": [21, 10, 9, 0, 0, 21, 9, 0, 0, 0, 0, 18, 6], "percent_imaginary": 6.0}, "mean_frequency_cm-1": null, "zero_point_energy_meV_per_atom": null, "vibrational_entropy_J_per_K_mol_atoms": null, "isochoric_heat_capacity_J_per_K_mol_atoms": null}, "structure": {"cell": {"a": 6.014, "c": 5.771}, "sites": [["Cd", "2a", 0, 0, 0], ["B", "4c", 0.2291, 0.2291, 0.2683], ["H", "4c", 0.2042, 0.2042, 0.4733], ["H", "4c", 0.3669, 0.3669, 0.2016], ["H", "8d", 0.054, 0.3017, 0.1892]], "relaxed_in": "r²SCAN", "starting_structure": "a calculated one from the Materials Project"}, "ground_state": {"method": "r²SCAN", "program": "our DFT code", "energy_above_hull_meV_per_atom": 34, "magnetic_order": "none"}, "notes_on_the_results": {"notes": ["There are imaginary modes at 6 of the 6 wavevectors that were calculated. The lowest calculated mode is 163i cm⁻¹ at Γ. It has 94% of its kinetic energy on H. H moves furthest. So the crystal would distort at 0 K, unless zero-point motion prevents it. Heat can make such a structure stable, which harmonic phonons can't show.", "The optical frequencies at Γ are without the shift of the longitudinal modes, which takes none above the highest.", "The sums over the modes don't count as values, since they need every mode to be real. With every imaginary mode, which is 6.0% of all, taken as a real one of the same size, the sums over the zone give a mean frequency of 1035 cm⁻¹, a zero-point energy of 192.4 meV per atom, and at 298 K an entropy of 14.4 and a heat capacity of 10.9 J/(K·mol of atoms). The lowest gap in the spectrum runs from 226 to 260 cm⁻¹."]}, "run_times": {"this_property": ["Our DFT code, r²SCAN single point, 21 runs (22 atoms, 4×4×4 k-mesh): 11 to 17 s each on 4 vCPUs (AMD EPYC), summing to 4.9 min.", "Our DFT code, r²SCAN single point, 64 runs (44 atoms, 32 k-points): 7 to 17 s each on 16 vCPUs (AMD EPYC), summing to 11 min.", "Our DFT code, r²SCAN DFPT permittivity and Born charges with their ground state (22 atoms, 48 k-points, further k-points of its own for the field's response): 12 s on 16 vCPUs (AMD EPYC).", "phonopy, phonon spectrum and thermal properties from given force constants (22 atoms): 6 s on 4 vCPUs (Intel Xeon).", "phonopy, phonon density of states from given force constants (22 atoms): 2 s on 4 vCPUs (Intel Xeon).", "phonopy, phonon dispersion from given force constants (22 atoms): 2 s on 4 vCPUs (Intel Xeon).", "Together these used 3.3 vCPU-hours."]}}